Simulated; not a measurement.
{"formula": "Fr4K2BiSb", "space_group": "P-6m2", "property": "refractive index and optical absorption", "method": {"name": "r²SCAN+rVV10 by independent particles, moved to HSE06's gap, without excitons, local fields, phonons or spin–orbit coupling", "program": "dft", "known_error": "In our test on PbTe, whose gap spin–orbit coupling nearly closes, this method falsely made it a solar cell of 28% efficiency."}, "notes": ["If p, d or f levels of Bi and Sb form a band edge, spin–orbit coupling mixes them, which can brighten a weak or forbidden transition, though not one that parity forbids, and can shrink the spread between polarisations.", "The remaining notes are on the crystal's structure and ground state.", "Nearly all the compounds of Fr from which the hull is built are copies of like elements' compounds, so a missing competing phase is likelier than usual.", "Without spin–orbit coupling, the gap in r²SCAN+rVV10 of a compound of Pb, Bi or Po can be far wider than the real one, as it is in PbTe and Bi₂Te₃.", "With spin–orbit coupling a gap in r²SCAN+rVV10 is usually too narrow, so it needn't be nearer the real one than the gap without."], "caution": "Some of these results are doubtful; see the notes after them.", "values": {"refractive_index_at_long_wavelengths": 2.84, "electronic_permittivity": 8.07, "refractive_index_at_589_nm": 1.53, "refractive_index_at_589_nm_by_polarisation": {"across c": 1.19, "along c": 2.05}, "birefringence_at_long_wavelengths": 0.169, "birefringence_at_589_nm": 0.853, "abbe_number": null, "onset_of_direct_absorption_at_1_per_μm_eV": 0.66, "onset_above_band_gap_eV": 0.35, "onset_of_direct_absorption_at_10_per_μm_eV": 1.64, "direct_absorption_at_589_nm_per_μm": 18, "efficiency_of_an_ideal_solar_cell_0.5_μm_thick_by_direct_absorption_percent": 4.8}, "structure": {"cell": {"a": 6.267, "c": 12.349}, "sites": [["Fr", "2g", 0, 0, 0.3365], ["Fr", "2h", "1/3", "2/3", 0.1672], ["K", "1e", "2/3", "1/3", 0], ["K", "1f", "2/3", "1/3", 0.5], ["Bi", "1a", 0, 0, 0], ["Sb", "1d", "1/3", "2/3", 0.5]], "relaxed_in": "r²SCAN+rVV10", "starting_structure": "a guess, made by putting other elements into another crystal's structure, with its cell estimated from like compounds, by learned potentials and a fit to DFT's volumes"}, "ground_state": {"method": "r²SCAN+rVV10", "program": "dft", "energy_above_hull_meV_per_atom": 8, "magnetic_order": "none"}, "notes_on_the_results": {"notes": ["Spin–orbit coupling takes much of HSE06's gap, so this spectrum, which lacks it, may be far from the real one.", "Every transition is moved up by 0.18 eV, which makes the least direct gap 0.47 eV, as in HSE06. The band gap in HSE06 is 0.31 eV, and without phonons nothing is absorbed between the two.", "The transition across r²SCAN+rVV10's least direct gap, at Γ, is weak: its Kane energy 2|p|²/m is 0.05 eV, as a mean over polarisations (0.08 across c and 0.00 along c). That is summed over the 2 transitions within about 0.03 eV of the lowest. The first transition at that point whose mean Kane energy is 1 eV or more lies 0.09 eV higher.", "Some polarisation reaches 1 per μm at 0.57 eV, and at 0.80 eV all of them do, a spread of 0.23 eV. By axis, it is first reached at 0.80 eV across c and 0.57 eV along c.", "Up to 7 eV, the mean ε₂, smoothed by 0.1 eV, has peaks of 10 at 1.9 eV, 7.7 at 3.4 eV and 2.4 at 6.6 eV.", "Light of 589 nm lies above the direct gap, so the index there is the real part of a complex one, which we haven't tested and which can change fast with the wavelength. The mean index doesn't rise from 656 nm to 486, where it is 3.52 and 2.87, so it has no Abbe number.", "Sunlight (AM1.5G) offers 68.8 mA/cm² above the band gap of 0.31 eV, of which a film 500 nm thick on a mirror, with no reflection at its front, absorbs 60.5 by direct transitions. With only the radiative loss of a perfect absorber with that gap, a film's efficiency would be 4.8%.", "Spin–orbit coupling, which is left out, leaves little or no band gap, and may move the onsets too. A solar cell's efficiency could be far from this one.", "The onsets share the error of HSE06's gap. In our tests on 27 semiconductors to which it gave under 1 eV, HSE06 missed the measured gap by 0.2 eV on average.", "The remaining notes are on the crystal's structure and ground state.", "Spin–orbit coupling takes the ground state's density of states at the Fermi level from 0.00 to 0.53 per eV per atom."]}, "run_times": {"this_property": ["HSE06 single point with band energies, 2 runs (8 atoms, 48 k-points): 36 s (bands at 4 k-points) and 55 s (bands at 3 k-points) on 32 vCPUs (Intel Xeon).", "r²SCAN+rVV10 single point with independent-particle optics, 2 runs (8 atoms, 108 k-points): 1.7 min (1 k-point for the optics, 13 empty bands) and 20 min (68 empty bands, k·p interpolation between the k-points) on 4 vCPUs (Intel Xeon).", "Together these used 2.3 vCPU-hours."]}}